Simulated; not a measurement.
{"formula": "Y3SbS", "space_group": "Cmcm", "property": "electric field gradients and quadrupole couplings", "method": {"name": "r²SCAN+rVV10", "program": "dft", "known_error": "These runs use the DFT code's usual PAW data, as the ground state did."}, "notes": ["The gradients are for atoms at rest. Vzz is the tensor's principal value of largest size. A coupling is the size of eQVzz/h, for the isotope's tabulated quadrupole moment Q (Stone, IAEA, INDC(NDS)-0833, 2021). A site's number counts its element's sites in the structure's order.", "Spin–orbit coupling is left out, which can move the gradients at and beside Sb. In our tests it moved some heavy elements' by next to nothing, and Bi's in Bi₂Se₃ by over half.", "The gradients are those of the magnetic state, whose order, uneven filling of the orbitals or slight distortion can give a site a gradient or an asymmetry that the structure's symmetry forbids. Where it makes a site's atoms differ, the largest is given. An NQR line leaves out the hyperfine field of that order, which would split it."], "caution": "Some of these results are doubtful; see the notes after them.", "structure": {"cell": {"a": 4.118, "b": 12.507, "c": 9.932}, "sites": [["Y", "4c", 0, 0.0687, 0.25], ["Y", "8f", 0, 0.3626, 0.0533], ["Sb", "4c", 0, 0.7519, 0.25], ["S", "4a", 0, 0, 0]], "relaxed_in": "r²SCAN+rVV10", "starting_structure": "a guess, made by putting other elements into another crystal's structure, and relaxing or resizing it with learned potentials"}, "values": {"sites": {"Y1": {"Vzz_1e21_V_per_m2": 5.56, "asymmetry": 0.79}, "Y2": {"Vzz_1e21_V_per_m2": 2.02, "asymmetry": 0.0}, "Sb": {"Vzz_1e21_V_per_m2": -10.5, "asymmetry": 0.29, "Vzz_axis": "along a", "isotope": "121Sb", "quadrupole_coupling_size_MHz": 138, "highest_NQR_line_MHz": 40.8}, "S": {"Vzz_1e21_V_per_m2": -2.45, "asymmetry": 0.82, "isotope": "33S", "quadrupole_coupling_size_MHz": 4.11, "highest_NQR_line_MHz": 2.28}}}, "ground_state": {"method": "r²SCAN+rVV10", "program": "dft", "energy_above_hull_meV_per_atom": 0, "magnetic_order": "ferromagnetic", "kind_of_order_is_decided_in_this_method": false}, "notes_on_the_results": {"notes": ["By Löwdin's projections in the DFT code, Sb's p orbital along the axis of Vzz holds 1.33 electrons, and the two across it 1.29 each on average. These counts move charge from anions to cations, so they compare only between sites with like neighbours, and to about 0.03 electron. In our tests an imbalance of under 0.2 electron followed the gradient poorly.", "At Y1, Y2 and S, a coarser mesh of k-points may change the gradient by up to a quarter, or by 0.04 × 10²¹ V/m² where it is small.", "Where the asymmetry is near 1, Vzz's sign and axis say little.", "The remaining notes are on the crystal's structure and ground state.", "Learned potentials relaxed some other structures of this formula and put them higher, and DFT didn't calculate them, so one may still be lower.", "The magnetic order is undecided, since the lowest states are too close to rank with confidence. DFT often gives a metal weak moments that the real one lacks, so this one's may not be real."]}, "run_times": {"this_property": ["r²SCAN+rVV10 single point with electric field gradients (10 atoms, 1,680 k-points, spin-polarised): 2.9 min on 16 vCPUs (Intel Xeon).", "r²SCAN+rVV10 single point with electric field gradients on a coarser k-mesh as a check (10 atoms, 800 k-points, spin-polarised): 3.7 min on 16 vCPUs (Intel Xeon).", "r²SCAN+rVV10 single point (10 atoms, 400 k-points, spin-polarised): 53 s on 16 vCPUs (AMD EPYC).", "Together these used 2.0 vCPU-hours."]}}